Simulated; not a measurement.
{"formula": "BaTe3", "space_group": "Pmm2", "property": "relaxed structure and formation energy", "method": {"name": "r²SCAN+rVV10", "program": "dft"}, "notes": ["The values with spin–orbit coupling rest on a further run, with no atom moved. All the others leave it out.", "The hull is built from a list of measured and predicted phases of these elements, in the same method. Most of those were relaxed by a learned potential and then loosely by DFT, which in a few left the potential's cell as it was.", "The states at the Fermi level are averaged over about 0.1 eV.", "A label such as Te1 counts that element's sites, in the structure's order.", "The formation energy is relative to bcc Ba and trigonal Te."], "structure": {"cell": {"a": 5.702, "b": 5.824, "c": 4.482}, "sites": [["Ba", "1a", 0, 0, 0], ["Te", "1b", 0, 0.5, 0.4891], ["Te", "1c", 0.5, 0, 0.5086], ["Te", "1d", 0.5, 0.5, 0.6754]], "relaxed_in": "r²SCAN+rVV10", "before_relaxation": {"source": "a calculated one from the Alexandria database", "space_group": "Pmm2", "cell": {"a": 5.548, "b": 6.113, "c": 4.651}, "sites": [["Ba", "1a", 0, 0, 0], ["Te", "1b", 0, 0.5, 0.4119], ["Te", "1c", 0.5, 0, 0.5191], ["Te", "1d", 0.5, 0.5, 0.6246]]}}, "values": {"formation_energy_eV_per_atom": -1.019, "energy_above_hull_meV_per_atom": 66, "cohesive_energy_eV_per_atom": 3.45, "band_gap_eV": 0.0, "states_at_fermi_level_per_eV_per_atom": 0.18, "unenhanced_sommerfeld_coefficient_mJ_per_K2_per_mol_of_atoms": 0.42, "density_g_per_cm3": 5.8, "volume_Å3_per_atom": 37.21, "magnetic_order": "none", "formation_energy_with_spin_orbit_eV_per_atom": -1.015, "band_gap_with_spin_orbit_eV": 0.0, "states_at_fermi_level_with_spin_orbit_per_eV_per_atom": 0.17, "dimensions_of_bonding": 3, "is_polar": true, "nearest_neighbours_Å": {"Te–Te": 2.97, "Ba–Te": 3.6}, "neighbours": {"Ba": "8 Te at 3.60 to 3.70 Å [BaTe₈ cube; 4 more Te at 4.33 Å]", "Te1": "2 Te at 2.97 Å (147° apart) and 4 Ba (2 at 3.64 and 2 at 3.70 Å)", "Te2": "2 Te at 3.01 Å (151° apart) and 4 Ba (2 at 3.60 and 2 at 3.65 Å)", "Te3": "4 Te (2 at 2.97 and 2 at 3.01 Å)"}, "lowest_mixture_of_other_formulas": [{"formula": "BaTe2", "space_group": "I4/mcm", "share_of_atoms": 0.75, "formation_energy_eV_per_atom": -1.433, "structure_is_from": "the Materials Project"}, {"formula": "Te", "share_of_atoms": 0.25}], "energy_above_that_mixture_meV_per_atom": 56}, "notes_on_the_results": {"notes": ["DFT reaches this structure both by itself and after a learned potential has taken the relaxation's first steps. No distortion of lower symmetry was looked for, except any that an order of spins or orbitals brings, so the crystal may be unstable against one.", "Through its 8 Te, Ba shares faces with 2 Ba, edges with 4 Ba, and corners with 8 Ba.", "The crystal lies 66 meV per atom above another structure of this formula, one from the Materials Project in space group P-42_1m. That structure has a formation energy of −1.085 eV per atom and 35.2 Å³ per atom, and is listed with 8 atoms in its primitive cell. On its own mesh of k-points, that structure's gap is 1.1 eV in r²SCAN+rVV10. The Materials Project or the COD lists a sample in that space group.", "No moments survive from a start with parallel spins.", "It has no gap, as the valence and conduction bands overlap, by at least 0.33 eV.", "With spin–orbit coupling it has no gap, as the valence and conduction bands overlap by at least 0.27 eV. Without it there is none, as they overlap by at least 0.33 eV. The two overlaps come from different k-points, so a change in them needn't all be the coupling's."], "on_the_method": {"known_error": "On compounds with a large volume per atom in our tests, it missed measured formation enthalpies by 0.06 eV per atom and volumes by 1.7% on average. Its competing phases and elements may have used any of our builds. Put on one zero, their energies agreed within 0.13 meV per atom in nine of ten, but about one magnetic run in fifty ended in another state."}}, "run_times": {"relaxation_and_ground_state": ["The learned potential PET-MAD, first guess at the structure, which DFT may not use (4 atoms): 13 s on 4 vCPUs (Intel Xeon).", "r²SCAN+rVV10 single point, 4 runs (4 atoms): from 15 s (72 k-points, spin-polarised) to 22 s (240 k-points, spin-polarised, light settings) on 4 vCPUs (Intel Xeon), summing to 69 s.", "r²SCAN+rVV10 relaxation, 2 runs (4 atoms): 18 s (96 k-points, 6 steps) and 32 s (240 k-points, 7 steps) on 4 vCPUs (Intel Xeon).", "r²SCAN+rVV10 relaxation (4 atoms, 1,408 k-points, 9 steps): 36 s on 16 vCPUs (AMD EPYC).", "r²SCAN+rVV10 single point with band energies, 2 runs (4 atoms, 300 k-points): 7 s (bands at 266 k-points) and 15 s (bands at 799 k-points) on 16 vCPUs (AMD EPYC).", "r²SCAN+rVV10 single point with band energies, 2 runs (4 atoms, 300 k-points): 20 s (bands at 17 k-points) and 21 s (bands at 23 k-points) on 4 vCPUs (Intel Xeon).", "r²SCAN+rVV10 single point with density of states (4 atoms, 1,024 k-points): 17 s on 16 vCPUs (AMD EPYC).", "r²SCAN+rVV10+SOC single point with density of states (4 atoms, 1,024 k-points): 26 s on 16 vCPUs (AMD EPYC).", "r²SCAN+rVV10+SOC single point with band energies (4 atoms, 1,024 k-points, bands at 15 k-points): 23 s on 16 vCPUs (AMD EPYC).", "Together these used 45 vCPU-minutes."]}}